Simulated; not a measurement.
{"step": "COOH* → CO* + OH*", "face": "IrAl(110)", "about": "Part of a network of reactions for the thermal atomic layer deposition of IrAl on itself. The slab was cut from the crystal at rev-vdW-DF2's lattice (a = 3.006 Å), and is 6.5 Å thick, with its lowest 50% of atoms held and Al and Ir outermost. In rev-vdW-DF2 it had the lowest surface energy, by only 1 to 3%, of 8 endings of 5 low-index faces that aren't polar, each in its smallest cell, at chemical potentials midway between those of the film's equilibria with its two neighbouring solids. In rev-vdW-DF2's tests of this slab with Cl, CO and an adatom, a finer k-mesh than the energies' moved an energy of adsorption by up to 0.04 eV (2.2%), a wider cell (where the site was the same) by 0.02 eV (1.0%), and more held layers by 0.08 eV (4.1%), where the percentages are of those energies' mean size.", "method": "Plane-wave PAW DFT in our DFT code. rev-vdW-DF2 made the structures and vibrations, from starts that learned potentials proposed, and r²SCAN+rVV10, optB88-vdW and RPBE are single points on those structures. optB88-vdW is close kin to rev-vdW-DF2, so their agreement shows little, and RPBE has no dispersion, so it binds large fragments too weakly. A star marks what is adsorbed. Each fragment is alone in its cell on a clean face, where a film that grows is crowded and rough. Energies are electronic, with no zero-point energy unless they say so. The slab is Al32Ir32, with its lowest 32 atoms held, in a cell of 1.02 nm² by 22.5 Å, with a dipole correction. Its k-mesh is 2×2 shifted for structures and 3×3 for energies, which are extrapolated from a Gaussian smearing of 0.2 eV. Each energy had a search for lower electronic states. rev-vdW-DF2's also tested for a magnet, and the other methods have spin only where it found one. Wavenumbers are with the slab held still, so by the reduced mass the stretch of a bond to one of its atoms is too low, by up to about half where that atom is much the lighter. Reactants and products are each at their lowest found, and apart, from runs that aren't among those timed here. Atoms count as bonded within 1.22 times the sum of their covalent radii plus 0.1 Å, and hollows of different stacking aren't told apart.", "search": "The learned potential PET-MAD began 18 scans and 40 guesses with the bonds half made, and refined the lowest, which it also tried at 24 other places. Another learned potential climbed from 32 copies of the lowest tops. DFT tried 1 of the lowest paths, and a lower one may exist. Moves between sites and conformers are taken to be faster than the step. One calculator jumped between all these structures, which is the likely cause of any warning on its trajectory's energy.", "known_errors": ["Against 15 barriers of small molecules on Ru, Rh, Ir and NiAl, derived from measurements (three are those of functionals that match molecular beams, one of them RPBE), the mean absolute error was 0.41 eV (46% of the mean size) in rev-vdW-DF2, 0.50 (55%) in r²SCAN+rVV10, 0.35 (39%) in optB88-vdW and 0.16 (18%) in RPBE. On average rev-vdW-DF2 put the 7 from the gas 0.56 eV (77%) too low, the 5 splittings on the surface 0.29 eV (31%) too low and the 3 recombinations 0.28 eV (22%) too high. In rev-vdW-DF2, 29 differences between them of over 0.2 eV (0.87 on average) were 58% off, and 86% had the right sign. So rev-vdW-DF2 missed our pass mark (0.2 eV and 25%, with differences under 50% off and 85% right in sign). RPBE met it. Trends between faces are barely tested. No measured case had a halogen, a precursor or a large ligand, or was on Mo or a silicide.", "A random 162 steps were searched again on PET-MAD alone, about three times as hard and from another seed. In rev-vdW-DF2 its top was over 0.1 eV lower (about 14% of a typical barrier) in 24, and that much higher in 11. Only 10 of the lower ones were converged saddles that lead to the products, and those were at most 0.5 eV lower.", "As a test of the program alone, VASP made r²SCAN+rVV10 single points on the same structures for 1099 steps of smaller fragments without spin. Its barriers differed from our DFT code's by a mean 0.004 eV (0.6% of their mean size), and by at most 0.03."], "outcome": "The top is a saddle that was converged on DFT's forces, with a negative curvature along its mode. DFT relaxations from its two sides gave the structures before and after it. Those could stop at 0.05 eV/Å, so either may be a shelf and no true minimum.", "top_above_the_reactants_eV": {"rev-vdW-DF2": 0.78, "r²SCAN+rVV10": 0.84, "optB88-vdW": 0.78, "RPBE": 0.83, "range": "0.06 eV, 7% of their mean size (0.06 eV without RPBE)"}, "reaction_energy_eV": {"rev-vdW-DF2": -0.84, "r²SCAN+rVV10": -0.93, "optB88-vdW": -0.87, "RPBE": -0.81, "range": "0.12 eV, 14% of their mean size (0.09 eV without RPBE)", "signs": "agree"}, "rates": {"about": "By transition-state theory, at kT/h over the highest in free energy of the top and the two sides, with no tunnelling, diffusion or count of equivalent paths. Where two fragments meet, a constant is per site, and is to be multiplied by both coverages. The adsorbate's atoms vibrate harmonically on a rigid slab, with imaginary modes and those under 50 cm⁻¹ raised to that, which understates the entropy of what is loosely bound.", "°C": [200, 300, 400], "forward": {"rev-vdW-DF2_zero_point_change_to_the_top_eV": -0.07, "rev-vdW-DF2_prefactor_over_the_top_at_300_°C_per_s": "5.3e+12", "log10_rate_constant_per_s": {"rev-vdW-DF2": [5.1, 6.5, 7.4], "r²SCAN+rVV10": [4.5, 6.0, 7.0], "optB88-vdW": [5.1, 6.5, 7.5], "RPBE": [4.6, 6.1, 7.1], "range": [0.6, 0.5, 0.5], "range_without_RPBE": [0.6, 0.5, 0.5]}}, "backward": {"rev-vdW-DF2_zero_point_change_to_the_top_eV": 0.0, "rev-vdW-DF2_prefactor_over_the_top_at_300_°C_per_s": "8.2e+11", "log10_rate_constant_per_s": {"rev-vdW-DF2": [-5.3, -2.4, -0.3], "r²SCAN+rVV10": [-6.9, -3.7, -1.4], "optB88-vdW": [-5.7, -2.6, -0.5], "RPBE": [-5.5, -2.5, -0.4], "range": [1.6, 1.3, 1.1], "range_without_RPBE": [1.6, 1.3, 1.1]}}}, "in_rev-vdW-DF2": {"apart": {"COOH*": "O to 1 Al; C to 1 Al and 1 Ir", "CO*": "C to 1 Ir", "OH*": "O to 2 Al and 1 Ir"}, "along_the_path": {"before": {"eV_against_the_top_on_the_structures_mesh": -0.78, "parting_C2–O3_Å": 1.33, "bonded": "O to 1 Al; C to 1 Al and 1 Ir"}, "top": {"eV_against_the_top_on_the_structures_mesh": 0.0, "parting_C2–O3_Å": 1.57, "bonded": "C to 1 Al and 1 Ir; O to 1 Al"}, "after": {"eV_against_the_top_on_the_structures_mesh": -1.36, "parting_C2–O3_Å": 3.8, "bonded": "C to 1 Ir; O to 1 Al and 1 Ir"}}, "at_the_top": {"bonds_to_the_slab_Å": {"C2–Ir(s)": [2.0], "C2–Al(s)": [2.51], "O3–Al(s)": [2.02]}, "own_bonds_Å": {"O1–C2": 1.21, "C2–O3": 1.57, "O3–H4": 0.99}, "bader_charge_e": -0.75, "bader_charges_e": {"O1": -1.17, "C2": 0.97, "O3": -1.11, "H4": 0.55}, "work_function_eV": {"clean": 5.22, "with_it": 5.38}, "d_band_centre_of_the_bonded_atoms_when_clean_eV": -1.69, "largest_move_of_a_slab_atom_Å": 0.17, "wavenumbers_cm-1": "151i 112 133 293 316 423 509 622 738 1027 1622 3377", "structure_Å": "O1 0.00 0.00 2.28; C2 -0.90 -0.47 1.61; O3 -1.20 -1.95 2.03; H4 -2.18 -2.04 2.02; Al(s) 0.96 0.01 0.00; Ir(s) -1.73 0.01 -0.14; Al(s) -0.84 -2.58 0.14"}}, "run_times": ["a search for a fragment's poses with the learned potential PET-MAD (68 atoms): 474 s on 16 vCPUs (Intel Xeon).", "a search for a step's saddles with the learned potential PET-MAD (68 atoms): 726 s on 16 vCPUs (AMD EPYC).", "rev-vdW-DF2 search for a saddle and its ends in our DFT code, with the learned potential PET-MAD choosing the steps, 2 runs (68 atoms): 158 to 773 s each on 16 vCPUs (AMD EPYC, Intel Xeon).", "rev-vdW-DF2 relaxation of a slab in our DFT code (64 atoms): 18 s on 16 vCPUs (AMD EPYC).", "rev-vdW-DF2 single point on a slab in our DFT code, with a search for lower electronic states, 3 runs (64 to 68 atoms): 18 to 173 s each on 16 vCPUs (AMD EPYC).", "r²SCAN+rVV10 single point on a slab in our DFT code, with a search for lower electronic states, 2 runs (64 to 68 atoms): 67 to 87 s each on 16 vCPUs (AMD EPYC).", "optB88-vdW single point on a slab in our DFT code, with a search for lower electronic states, 2 runs (64 to 68 atoms): 24 to 59 s each on 16 vCPUs (AMD EPYC).", "RPBE single point on a slab in our DFT code, with a search for lower electronic states, 2 runs (64 to 68 atoms): 18 to 24 s each on 16 vCPUs (AMD EPYC).", "searches for saddles and their ends with a learned potential, and not DFT (68 atoms): 25 s on one shared H100.", "rev-vdW-DF2 force constants of an adsorbate by finite differences in our DFT code (68 atoms): 225 s on 16 vCPUs (AMD EPYC)."]}